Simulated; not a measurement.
{"formula": "EuMgCd", "space_group": "P-62m", "property": "Bader charges", "method": {"name": "r²SCAN, with Bader's analysis of the density", "program": "our DFT code", "known_error": "In our tests on over 100 crystals, our DFT code's and VASP's mean charges of an element differed by 0.01 e in the median, and by about 0.3 e at most, in perchlorates, where our DFT code's match a calculation with all the electrons."}, "notes": ["Sites are numbered by element in the order of the structure's list, and are given only where an element's atoms differ by 0.05 e or more.", "A Bader charge is not an oxidation state: in a salt it's usually smaller, and in an alloy it also counts how the atoms share the space.", "Our own script averages the atoms' charges, and gives any maximum of the density on a bond between two like atoms of a non-metal or metalloid to those atoms.", "Electrons between the atoms, as in an electride, count as an atom's unless the density has a maximum there.", "The remaining notes are on the crystal's structure and ground state.", "r²SCAN puts Eu's filled 4f levels too high, which narrows the gap of a compound of divalent Eu or closes it, and its volume can be 5% too small.", "r²SCAN can choose the wrong magnetic order in a metal."], "values": {"mean_charges_e": {"Eu": 1.11, "Mg": 1.0, "Cd": -2.11}, "charges_of_unlike_sites_e": {"Cd1": -2.64, "Cd2": -1.84}, "mean_basin_volumes_Å3": {"Eu": 24.8, "Mg": 13.7, "Cd": 46.0}}, "structure": {"cell": {"a": 7.782, "c": 4.833}, "sites": [["Eu", "3f", 0.4216, 0, 0], ["Mg", "3g", 0.7651, 0, 0.5], ["Cd", "1a", 0, 0, 0], ["Cd", "2d", "1/3", "2/3", 0.5]], "relaxed_in": "r²SCAN", "starting_structure": "a calculated one from the Alexandria database"}, "ground_state": {"method": "r²SCAN", "program": "our DFT code", "energy_above_hull_meV_per_atom": 6, "magnetic_order": "ferromagnetic"}, "run_times": {"this_property": ["Our DFT code, r²SCAN single point with Bader charges (9 atoms, 480 k-points, spin-polarised): 4.4 min on 4 vCPUs (Intel Xeon)."]}}